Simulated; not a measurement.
{"material": "amorphous Co₅₇Fe₂₈B₁₅", "nominal_atomic_percent": {"B": 15.0, "Co": 57.0, "Fe": 28.0}, "how_its_cells_were_made": "The learned potential PET-OMat-S 1.0 cooled 4 melts of about 100 atoms (starting temperature 2600 to 2800 K) at 73 to 78 K/ps, with its pressure corrected to DFT's, to 45% of their starting temperature, and then to 300 K in a few ps. VASP, in r²SCAN at one k-point, with collinear spin from a ferromagnetic start, then relaxed each glass's atoms and volume at 0 K. So fast a quench leaves more disorder than a real glass has, and the composition may really crystallise or unmix.", "cell": "Number 4 of 4. One cell's values scatter about the glass's.", "atoms_in_the_cell": {"B": 15, "Co": 57, "Fe": 28}, "structure": {"method": "A learned potential's quench, relaxed in r²SCAN by VASP.", "cubic_cell_side_angstrom": 10.137, "positions_angstrom": {"B": [[9.03, 4.88, 2.06], [0.13, 0.43, 8.5], [9.58, 2.51, 4.04], [3.6, 5.0, 9.99], [6.65, 2.12, 5.18], [5.98, 2.65, 0.51], [3.79, 7.78, 5.53], [4.47, 4.51, 3.13], [6.47, 4.39, 0.03], [6.77, 9.69, 0.43], [2.54, 2.76, 4.65], [4.66, 10.0, 8.04], [6.81, 5.7, 6.52], [0.88, 7.3, 9.95], [0.36, 8.38, 4.72]], "Co": [[2.2, 1.14, 5.76], [5.03, 3.67, 8.74], [2.8, 4.7, 4.35], [6.11, 4.01, 4.21], [7.5, 7.68, 9.14], [6.7, 7.84, 1.2], [4.8, 4.12, 1.16], [5.39, 6.12, 10.04], [3.66, 1.67, 7.87], [1.57, 9.7, 3.72], [5.97, 1.51, 7.07], [6.24, 8.23, 3.41], [0.15, 7.13, 6.29], [3.82, 8.18, 7.56], [4.28, 9.99, 6.0], [9.62, 2.04, 9.74], [9.97, 8.42, 2.81], [8.48, 8.23, 4.7], [1.71, 1.33, 9.59], [7.94, 7.37, 6.85], [9.92, 6.18, 4.14], [0.84, 4.39, 2.91], [7.29, 3.79, 1.8], [5.8, 0.36, 4.12], [1.6, 7.4, 8.05], [8.71, 2.3, 5.77], [3.47, 5.64, 8.11], [3.09, 3.11, 2.6], [8.83, 5.22, 6.2], [3.15, 7.37, 9.84], [8.23, 6.88, 2.68], [7.85, 9.63, 2.44], [7.48, 1.4, 1.1], [5.78, 0.92, 9.42], [1.07, 9.24, 9.87], [9.21, 3.65, 7.81], [9.53, 6.32, 8.69], [6.61, 9.37, 7.62], [1.62, 5.47, 9.93], [9.6, 8.68, 8.08], [1.97, 8.24, 1.66], [3.6, 1.11, 3.73], [7.93, 5.82, 0.56], [9.22, 8.01, 0.57], [8.53, 10.02, 9.73], [2.87, 3.65, 6.59], [1.45, 2.94, 1.03], [5.34, 8.57, 9.55], [3.5, 9.84, 9.81], [7.66, 1.93, 3.5], [9.45, 0.42, 3.95], [2.38, 3.51, 8.94], [4.49, 6.45, 4.04], [2.06, 8.67, 5.8], [7.06, 6.21, 4.64], [6.84, 3.63, 6.61], [2.55, 6.25, 6.05]], "Fe": [[9.67, 4.32, 10.12], [9.4, 2.7, 1.99], [2.03, 7.11, 3.8], [3.88, 8.93, 3.78], [4.54, 2.47, 5.43], [5.11, 10.11, 1.71], [4.33, 7.76, 1.71], [3.01, 5.58, 1.89], [5.6, 6.78, 7.85], [4.82, 5.11, 6.08], [0.67, 3.64, 5.35], [8.48, 4.27, 4.02], [0.02, 10.06, 6.21], [1.21, 1.85, 3.37], [7.4, 5.21, 8.44], [1.03, 4.97, 7.52], [6.04, 5.8, 2.37], [0.38, 6.31, 1.63], [0.88, 2.17, 7.47], [7.56, 0.04, 5.55], [2.08, 9.91, 7.77], [5.43, 2.34, 2.67], [8.42, 1.09, 7.72], [7.39, 2.77, 9.1], [5.85, 8.03, 5.68], [3.85, 2.12, 0.26], [2.54, 0.51, 1.7], [0.0, 0.36, 1.47]]}}, "density": {"method": "The volume that VASP's r²SCAN gave after the learned potential's quench.", "known_error": "Against 31 measured amorphous metals it was 3% high on average, and its root-mean-square error in a change was 9%.", "g_per_cm3": 8.11}}